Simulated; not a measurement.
{"formula": "Cr2MnAl", "space_group": "Immm", "property": "orbital make-up of the electronic states", "method": {"name": "r²SCAN, with Löwdin's projections of the states", "program": "our DFT code", "known_error": "In our tests on 61 crystals, our DFT code and VASP agreed within 0.05 eV on a centre and 1 point on a share nine times in ten, but another choice of orbitals often changes a share by 10 to 60% of itself, and typically moves a centre by 0.1 eV, or by 0.3 for an early metal's d and 0.7 for a metal's p."}, "notes": ["Our DFT code projects the states on free atoms' orbitals, made orthogonal by Löwdin's method, and our own script averages over energy, so counts and shares are approximate.", "A shell's centre is the mean energy of the middle 80% of its filled states, over all its element's atoms, and its marks are the means around their 10% and 90% points. Its count includes its share of the bonds, so a formally empty shell has one too.", "Energies are from the Fermi level, and states are counted down to −12 eV, or −17 for Cr 3d and Al 3p. A shell may have gaps between its marks, so its centre is a mean and needn't be a level. Weight in a distant band can pull a mark far out, and the centre too.", "Densities of states are of both spins, and are converged to about 5%, except beside narrow peaks and in dips. Those at the Fermi level are averaged over about 0.1 eV, so beside a steep edge they take in its tail.", "The rest of the states lies in shells that aren't named, such as most elements' outer s, or in no orbital, as between the atoms. Most metals' empty p shells aren't projected on, so their neighbours' counts and shares take in part of that weight.", "The remaining notes are on the crystal's structure and ground state.", "r²SCAN puts the magnetic metals Cr, Fe and Co too low in energy beside many of their compounds, so one that has been made can seem unstable, most of all where that element is among its competing phases.", "r²SCAN can give a metal moments that are too large, or that the real one lacks, and can choose the wrong order.", "r²SCAN's large moments on Cr made several metals' volumes over 5% too large in our tests."], "structure": {"cell": {"a": 3.041, "b": 4.25, "c": 8.615}, "sites": [["Cr", "4i", 0, 0, 0.2419], ["Mn", "2b", 0, 0.5, 0.5], ["Al", "2d", 0.5, 0, 0.5]], "relaxed_in": "r²SCAN", "starting_structure": "a calculated one from the Alexandria database"}, "values": {"filled_shells": {"Cr 3d": {"electrons_per_atom": 5.0, "centre_eV": -2.6, "lower_mark_eV": -4.2, "upper_mark_eV": -1.3}, "Mn 3d": {"electrons_per_atom": 5.7, "centre_eV": -3.29, "lower_mark_eV": -4.6, "upper_mark_eV": -1.5}, "Al 3p": {"electrons_per_atom": 2.7, "centre_eV": -3.6, "lower_mark_eV": -6.5, "upper_mark_eV": -1.0}}, "states_at_the_fermi_level_per_eV_per_atom": 0.67, "mean_states_per_eV_per_atom_in_ranges_from_the_fermi_level": {"−1.5 to 0 eV": 0.41, "−0.3 to 0 eV": 0.57, "0 to 0.3 eV": 0.65, "0 to 1.5 eV": 1.09}, "shares_at_the_fermi_level_percent": {"Cr 3d": 51, "Mn 3d": 23, "Al 3p": 15, "the rest": 10}, "states_at_the_fermi_level_per_eV_per_atom_of_its_element": {"Cr 3d": 0.69, "Mn 3d": 0.63, "Al 3p": 0.4}}, "ground_state": {"method": "r²SCAN", "program": "our DFT code", "energy_above_hull_meV_per_atom": 45, "magnetic_order": "antiferromagnetic"}, "notes_on_the_results": {"notes": ["Within 1.5 eV of the Fermi level the density of states, per eV and atom and averaged over about 0.1 eV, is highest (1.59) at +1.00 eV. Within 1.5 eV of the Fermi level it is lowest (0.18) at −0.65 eV."]}, "run_times": {"this_property": ["Our DFT code, r²SCAN single point with density of states (8 atoms, 384 k-points, 2,816-point k-mesh for the density of states, spin-polarised): 27 s on 16 vCPUs (AMD EPYC)."]}}